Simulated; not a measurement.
{"formula": "Zn2CoTeO6", "space_group": "C2/c", "property": "effective masses", "method": {"name": "r²SCAN+U without spin–orbit coupling or phonons, as the bare bands' conductivity masses, averaged over each edge's carriers at 300 K", "program": "The DFT code and BoltzTraP2 26.3.1"}, "notes": ["A carrier's mass is the harmonic mean over directions.", "The distance to the next band is the least at one k-point, among the states within 0.1 eV of the edge.", "The moments are held in their order, which a real crystal may have lost at 300 K. Another order, even of nearly the same energy, can halve or double a heavy mass.", "Values are capped at 50 mₑ. A heavier mass is only rough, and the interpolation's noise can make it far too light.", "These masses can depend strongly on the U, and with the same U two codes differed by a quarter in one of our tests. Real carriers in such a crystal may hop as small polarons, which are left out.", "The remaining notes are on the crystal's structure and ground state.", "In our tests on oxides, the gap in r²SCAN with a U missed measured ones by 0.5 eV on average, and was about as often too wide as too narrow.", "r²SCAN+U can choose the wrong magnetic order, or give one to a crystal that really has none."], "caution": "Some of these results are doubtful; see the notes after them.", "structure": {"cell": {"a": 9.621, "b": 9.029, "c": 5.34, "beta": 97.7}, "sites": [["Zn", "8f", 0.1852, 0.0965, 0.301], ["Co", "4e", 0, 0.413, 0.25], ["Te", "4e", 0, 0.7626, 0.25], ["O", "8f", 0.1041, 0.251, 0.0804], ["O", "8f", 0.1093, 0.4014, 0.6266], ["O", "8f", 0.1265, 0.0939, 0.6408]], "relaxed_in": "r²SCAN+U (U = 2.3 eV on Co)", "starting_structure": "a calculated one from the Alexandria database"}, "values": {"electron_mass_mₑ": 0.31, "electron_masses_by_direction_mₑ": {"at 13° from [10−1]": 0.3, "along b": 0.32, "at 19° from [101]": 0.33}, "electron_density_of_states_mass_mₑ": 0.31, "effective_density_of_conduction_states_at_300_K_per_cm3": 4.3e+18, "distance_to_the_next_conduction_band_of_its_spin_eV": 1.51, "hole_mass_mₑ": 30, "hole_masses_by_direction_mₑ": {"along c": 17, "along b": 26, "normal to the bc plane": "over 50"}, "hole_density_of_states_mass_mₑ": 20, "effective_density_of_valence_states_at_300_K_per_cm3": 2.2e+21, "distance_to_the_next_valence_band_of_its_spin_eV": 0.0}, "ground_state": {"method": "r²SCAN+U", "program": "dft", "energy_above_hull_meV_per_atom": 0, "magnetic_order": "antiferromagnetic", "kind_of_order_is_decided_in_this_method": false}, "notes_on_the_results": {"notes": ["Holes: 16.6 mₑ along c, 26.1 along b and 350 normal to the bc plane, with a harmonic mean of 29.5. Their density-of-states mass, with all bands and valleys, is 19.6 mₑ. At the edge's own wavevector, the next band of its spin lies 0.19 eV lower. Among the states within 0.1 eV of the edge, that vertical distance falls to zero.", "The magnetic cell is twice as large as the crystal's primitive cell. That folds the bands, so the next band can be the same one, brought from another wavevector.", "The remaining notes are on the crystal's structure and ground state.", "The magnetic order is undecided, since the lowest states are too close to rank with confidence."], "on_the_method": {"known_error": "We have no test on magnets or on bands as narrow as its holes', whose masses depend strongly on the functional and the U, and whose real carriers often hop as small polarons."}}, "run_times": {"this_property": ["r²SCAN+U single point with band energies, 9 runs (40 atoms, 90 k-points, spin-polarised): from 33 s (bands at 1 k-point) to 2.7 min (bands at 160 k-points) on 16 vCPUs, summing to 15 min.", "BoltzTraP2, band interpolation and Boltzmann transport (40 atoms, 14 bands, 344 irreducible k-points): 21 s on 4 vCPUs (AMD EPYC).", "Together these used 4.1 vCPU-hours."]}}